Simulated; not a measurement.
{"formula": "Ba3SrN2F2", "space_group": "Cm", "property": "Seebeck coefficient against doping and temperature", "of": {"carriers": "electrons"}, "method": {"name": "Boltzmann equation at a constant relaxation time, on r²SCAN's bands with spin–orbit coupling", "program": "The DFT code and BoltzTraP2 26.3.1", "known_error": "In our only tests with gaps over 1 eV in r²SCAN, on three oxides and TiCoSb, whose gaps reach 2.2 eV, it fell short of all 14 measured coefficients, typically by a third."}, "notes": ["BoltzTraP2 interpolated the bands from 238 k-points that symmetry leaves distinct, and misses further points near the edges by about 1 meV.", "Each mass is that of one parabolic band with as many electrons and the same conductivity or Seebeck coefficient.", "The values without an axis are for grains of all orientations side by side. In so low a symmetry the axes are the conductivity's principal ones, which are found anew at each doping and temperature.", "While one sign of carrier conducts, the coefficient depends on how the relaxation time changes with energy, and not on its length. The second set of values has scattering in proportion to the density of states, which in doped crystals missed measurements by more, nearly always falling short, and sometimes had the wrong sign.", "The highest power factor is sought among the dopings of 10¹⁷ to 10²¹ per cm³ that give the coefficient the carriers' own sign, and leave the Fermi level within 0.5 eV of the gap.", "Doping only moves the Fermi level in the static crystal's bands, which is crude at 10²¹ per cm³. Phonon drag and polarons are left out, and whether the crystal can be so doped or so heated isn't calculated.", "The remaining notes are on the crystal's structure and ground state.", "The gap in r²SCAN is typically 20 to 30% too narrow, by our tests."], "caution": "Some of these results are doubtful; see the notes after them.", "structure": {"cell": {"a": 13.252, "b": 3.918, "c": 6.832, "beta": 99.78}, "sites": [["Ba", "2a", 0, 0, 0], ["Ba", "2a", 0.2276, 0, 0.7363], ["Ba", "2a", 0.4973, 0, 0.4917], ["Sr", "2a", 0.7211, 0, 0.2358], ["N", "2a", 0.1115, 0, 0.3585], ["N", "2a", 0.6103, 0, 0.8665], ["F", "2a", 0.3428, 0, 0.1334], ["F", "2a", 0.8486, 0, 0.5698]], "relaxed_in": "r²SCAN", "starting_structure": "a calculated one, made by putting other elements into a structure from the Materials Project or the Crystallography Open Database and relaxing it with the learned potential PET-OMat"}, "values": {"net_doping_per_cm3": [1e+18, 1e+19, 1e+20, 1e+21], "seebeck_coefficient_microvolt_per_K": {"300 K": [-521, -327, -154, -39], "600 K": [-622, -424, -233, -76], "900 K": [-672, -476, -281, -108]}, "seebeck_coefficient_with_scattering_by_density_of_states_microvolt_per_K": {"300 K": [-424, -237, -104, -23], "600 K": [-552, -356, -178, -50], "900 K": [-614, -418, -228, -74]}, "seebeck_coefficient_by_axis_microvolt_per_K": {"best conducting": {"300 K": [-512, -319, -150, -44], "600 K": [-619, -422, -232, -83], "900 K": [-675, -479, -284, -115]}, "second": {"300 K": [-512, -319, -150, -44], "600 K": [-614, -417, -226, -82], "900 K": [-669, -472, -280, -113]}, "third": {"300 K": [-547, -351, -165, -28], "600 K": [-633, -435, -241, -60], "900 K": [-674, -477, -278, -92]}}, "conductivity_over_relaxation_time_1e18_per_ohm_m_s": {"300 K": [0.045, 0.45, 4.5, 40], "600 K": [0.044, 0.44, 4.3, 39], "900 K": [0.042, 0.42, 4.2, 38]}, "conductivity_over_relaxation_time_by_axis_1e18_per_ohm_m_s": {"best conducting": {"300 K": [0.052, 0.51, 4.8, 44], "600 K": [0.047, 0.47, 4.6, 43], "900 K": [0.046, 0.45, 4.5, 43]}, "second": {"300 K": [0.05, 0.49, 4.7, 41], "600 K": [0.045, 0.45, 4.4, 40], "900 K": [0.043, 0.42, 4.2, 39]}, "third": {"300 K": [0.035, 0.35, 3.9, 37], "600 K": [0.039, 0.39, 4.0, 34], "900 K": [0.039, 0.38, 3.8, 32]}}, "undoped_seebeck_coefficient_microvolt_per_K": {"900 K": -800}, "undoped_seebeck_coefficient_with_scattering_by_density_of_states_microvolt_per_K": {"900 K": -812}, "undoped_seebeck_coefficient_by_axis_microvolt_per_K": {"best conducting": {"900 K": -780}, "second": {"900 K": -802}, "third": {"900 K": -823}}, "undoped_conductivity_over_relaxation_time_1e18_per_ohm_m_s": {"900 K": 0.0043}, "undoped_conductivity_over_relaxation_time_by_axis_1e18_per_ohm_m_s": {"best conducting": {"900 K": 0.0047}, "second": {"900 K": 0.0043}, "third": {"900 K": 0.0039}}, "undoped_carriers_of_each_sign_per_cm3": {"900 K": 9.9e+16}, "fermi_level_above_the_conduction_band_bottom_eV": {"300 K": [-0.08, -0.02, 0.06, 0.27], "600 K": [-0.23, -0.11, 0.02, 0.26], "900 K": [-0.4, -0.22, -0.03, 0.24]}, "conductivity_mass_in_electron_masses": {"300 K": [0.62, 0.62, 0.63, 0.7], "600 K": [0.64, 0.64, 0.65, 0.72], "900 K": [0.67, 0.67, 0.68, 0.74]}, "seebeck_mass_in_electron_masses": {"300 K": [1.2, 1.3, 1.4, 1.3], "600 K": [1.4, 1.4, 1.4, 1.3], "900 K": [1.3, 1.4, 1.4, 1.3]}, "highest_power_factor_over_relaxation_time_1e10_W_per_m_K2_s": {"300 K": 11, "600 K": 29, "900 K": 48}, "doping_at_that_power_factor_per_cm3": {"300 K": 2e+20, "600 K": 3e+20, "900 K": 5e+20}, "seebeck_coefficient_at_that_power_factor_microvolt_per_K": {"300 K": -122, "600 K": -144, "900 K": -152}, "gap_of_these_bands_eV": 1.45}, "ground_state": {"method": "r²SCAN", "program": "dft", "energy_above_hull_meV_per_atom": 3, "magnetic_order": "none"}, "notes_on_the_results": {"notes": ["The bands have a gap of 1.45 eV, against a gap of 1.47 eV without spin–orbit coupling.", "Within 0.3 eV of their bottom, the conduction bands have minima at the zone-boundary point k = (1, 0, 0) (one valley) and at the zone-boundary point k = (0.5, 0.5, −0.5) (2 valleys, 0.03 eV higher). Here k is in the reciprocal axes of the conventional cell. Valleys with a barrier of under 15 meV between them count as one.", "The undoped values hang on the gap, and the coefficient above all on the assumption that electrons and holes have the same relaxation time. At 900 K they hold only for a perfect crystal, since a real one's defects can outnumber so few carriers. At 900 K the coefficient can be tens of μV/K off, since the sums count no state over 18 kT from the Fermi level. At 300 and 600 K the gap is too wide for the sums to give them."]}, "run_times": {"this_property": ["r²SCAN+SOC single point with band energies, 3 runs (8 atoms, 60 k-points): from 16 s (bands at 69 k-points) to 30 s (bands at 53 k-points) on 16 vCPUs, summing to 72 s.", "BoltzTraP2, band interpolation and Boltzmann transport (8 atoms, 16 bands, 238 irreducible k-points): 7 s on 4 vCPUs (AMD EPYC).", "BoltzTraP2, band interpolation and search for valleys (8 atoms, 16 bands, 238 irreducible k-points): 5 s on 4 vCPUs (AMD EPYC).", "Together these used 20 vCPU-minutes."]}}